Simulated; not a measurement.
{"formula": "C8H10K2O10", "space_group": "P2_1/c", "property": "effective masses", "method": {"name": "r²SCAN+rVV10 without spin–orbit coupling or phonons, as the bare bands' conductivity masses, averaged over each edge's carriers at 300 K", "program": "The DFT code and BoltzTraP2 26.3.1"}, "notes": ["A carrier's mass is the harmonic mean over directions.", "The distance to the next band is the least at one k-point, among the states within 0.1 eV of the edge.", "A density-of-states mass gives the effective density of states at 300 K, and can lie under the conductivity mass where a band isn't parabolic.", "Values are capped at 50 mₑ. A heavier mass is only rough, and the interpolation's noise can make it far too light.", "Coordinates of k are in the reciprocal axes of the conventional cell.", "The remaining notes are on the crystal's structure and ground state.", "The gap in r²SCAN+rVV10 is typically 20 to 30% too narrow, by our tests."], "caution": "Some of these results are doubtful; see the notes after them.", "values": {"electron_mass_mₑ": 10, "electron_masses_by_direction_mₑ": {"at 9° from [10−1]": 5.8, "at 6° from [101]": 8.5, "along b": "over 50"}, "electron_density_of_states_mass_mₑ": 13, "effective_density_of_conduction_states_at_300_K_per_cm3": 1.2e+21, "conduction_bottom_at": "near k = (0.29, 0, −0.25)", "distance_to_the_next_conduction_band_eV": 0.0, "hole_mass_mₑ": 17, "hole_masses_by_direction_mₑ": {"at 16° from the normal to the ab plane": 8.3, "along b": 30, "at 16° from a": "over 50"}, "hole_density_of_states_mass_mₑ": 15, "effective_density_of_valence_states_at_300_K_per_cm3": 1.5e+21, "valence_top_at": "near k = (0.29, 0, −0.25)", "distance_to_the_next_valence_band_eV": 0.0}, "structure": {"cell": {"a": 6.106, "b": 15.3, "c": 7.574, "beta": 125.58}, "sites": [["K", "4e", 0.0025, 0.2078, 0.456], ["H", "4e", 0.1336, 0.0669, 0.2616], ["H", "4e", 0.3096, 0.0575, 0.0555], ["H", "4e", 0.3517, 0.0209, 0.6324], ["H", "4e", 0.4865, 0.1616, 0.384], ["H", "4e", 0.4748, 0.2609, 0.4214], ["C", "4e", 0.084, 0.0049, 0.176], ["C", "4e", 0.1524, 0.5727, 0.8235], ["C", "4e", 0.2008, 0.5023, 0.5381], ["C", "4e", 0.3788, 0.5802, 0.5881], ["O", "4e", 0.079, 0.6462, 0.7396], ["O", "4e", 0.291, 0.5612, 0.0296], ["O", "4e", 0.3161, 0.6405, 0.4604], ["O", "4e", 0.3631, 0.2107, 0.3375], ["O", "4e", 0.3894, 0.0799, 0.7199]], "relaxed_in": "r²SCAN+rVV10", "starting_structure": "a measured one from the Crystallography Open Database"}, "ground_state": {"method": "r²SCAN+rVV10", "program": "dft", "energy_above_hull_meV_per_atom": 117, "magnetic_order": "none"}, "notes_on_the_results": {"notes": ["Electrons, whose edge lies at a point near k = (0.29, 0, −0.25): 5.77 mₑ at 9° from [10−1], 8.53 at 6° from [101] and 290 along b, with a harmonic mean of 10.2. Their density-of-states mass, with all bands and valleys, is 13.3 mₑ. At the edge's own wavevector, the next band lies 0.01 eV higher. Among the states within 0.1 eV of the edge, that vertical distance falls to zero.", "Holes, whose edge lies at a point near k = (0.29, 0, −0.25): 8.30 mₑ at 16° from the normal to the ab plane, 30.3 along b and 50 at 16° from a, with a harmonic mean of 17.3. Their density-of-states mass, with all bands and valleys, is 15.2 mₑ. At the edge's own wavevector, the next band lies 0.04 eV lower. Among the states within 0.1 eV of the edge, that vertical distance falls to zero."], "on_the_method": {"known_error": "We have no test on bands as narrow as its electrons' and holes', whose masses depend strongly on the functional, and whose real carriers often hop as small polarons."}}, "run_times": {"this_property": ["r²SCAN+rVV10 single point with band energies, 6 runs (60 atoms, 18 k-points): from 10 s (bands at 2 k-points) to 96 s (bands at 320 k-points) on 16 vCPUs (AMD EPYC), summing to 4.1 min.", "BoltzTraP2, band interpolation and Boltzmann transport (60 atoms, 12 bands, 229 irreducible k-points): 6 s on 4 vCPUs (AMD EPYC).", "Together these used 66 vCPU-minutes."]}}